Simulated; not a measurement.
{"formula": "SrCaCo(PO4)2", "space_group": "P-1", "property": "lattice thermal conductivity", "of": {"temperature_K": 600}, "method": {"name": "the phonons' Boltzmann equation with three-phonon, four-phonon and isotope scattering but none by spins, and wave-like tunnelling between branches, on forces from r²SCAN+U", "program": "The DFT code, phono3py 4.13 and FourPhonon 1.3, with our own scripts for the force constants", "known_error": "In our test of r²SCAN near 300 K on 7 crystals with such strongly damped phonons, it was typically a factor of 1.4 from the measured value, and mostly too low. None of those was a metal or a magnet, or held hydrogen."}, "notes": ["Sr and Ca are ordered here on sites with like surroundings, over which a real sample may mix them at random. The conductivity is the ordered model's. Scattering by disorder is left out, so the disordered alloy's may be several times lower, above all where it mixes unlike masses.", "The conductivity is a mean over directions, for the perfect lattice as it is at 0 K, whether or not that survives to this temperature.", "The force constants were fitted to the forces in 70 randomly displaced supercells, with Born charges found by perturbation theory with PBEsol+U, on the crystal as relaxed in that, with a U of 3.32 eV on Co.", "The forces are those of the antiferromagnetic state that was calculated, at 0 K. Heat that the spins carry is left out, and so is their scattering of phonons. That scattering would lower the lattice's part, above all where the spins are disordered. In our test at 300 K, MnF₂, MnO and MnTe, and NiO and Fe₂O₃ with a U, came out at 0.7 to 1.4 times their measured conductivities, but Cr₂O₃ at 3.4 times.", "The strongest bonds set the cubic forces' share, which says little of a loosely held atom.", "The carriers' medians are weighted by the heat that each mode carries, and that of the free path needn't be the product of the other two. These medians follow whichever modes still carry the heat, so more scattering can raise them.", "Branches are counted from the lowest at each wavevector.", "The phonons' mesh has 245 wavevectors, and a listed mode's share of the heat is that of all its equivalent wavevectors together. The modes nearest Γ also stand for the longer waves that the mesh misses, so their shares, and those of the lowest frequencies, depend on the mesh. The four-phonon rates are sampled at random, so the lifetime and share of a mode that is scattered mostly that way can be far off.", "Tunnelling between branches is in the conductivity, and is left out of the shares of the heat and of the medians.", "The heat capacity and the diffusivity too are the vibrations' alone.", "Wavevectors q are in the reciprocal axes of the conventional cell.", "The remaining notes are on the crystal's structure and ground state.", "In our tests on oxides, the gap in r²SCAN with a U missed measured ones by 0.5 eV on average, and was about as often too wide as too narrow.", "r²SCAN+U can choose the wrong magnetic order, or give one to a crystal that really has none."], "caution": "Some of these results are doubtful; see the notes after them.", "structure": {"cell": {"a": 5.607, "b": 6.901, "c": 9.411, "alpha": 109.17, "beta": 101.04, "gamma": 99.08}, "sites": [["Sr", "2i", 0.24, 0.1914, 0.4391], ["Ca", "2i", 0.5066, 0.416, 0.1604], ["Co", "2i", 0.1361, 0.8477, 0.0629], ["P", "2i", 0.1088, 0.5816, 0.2785], ["P", "2i", 0.3354, 0.0374, 0.7993], ["O", "2i", 0.0681, 0.4126, 0.1134], ["O", "2i", 0.1184, 0.454, 0.6579], ["O", "2i", 0.122, 0.9683, 0.87], ["O", "2i", 0.1565, 0.8001, 0.2661], ["O", "2i", 0.2344, 0.9959, 0.6279], ["O", "2i", 0.3459, 0.554, 0.3778], ["O", "2i", 0.4592, 0.0884, 0.1807], ["O", "2i", 0.4687, 0.2719, 0.8986]], "relaxed_in": "r²SCAN+U (U = 2.3 eV on Co)", "starting_structure": "a calculated one from the Materials Project"}, "values": {"conductivity_W_per_m_K": 1.3, "conductivity_by_axis_W_per_m_K": {"a": 1.2, "b": 1.4, "c": 1.2}, "principal_conductivities_W_per_m_K": [1.2, 1.3, 1.5], "isotopically_pure_conductivity_W_per_m_K": 1.3, "conductivity_in_100_nm_grains_W_per_m_K": 1.2, "conductivity_by_axis_within_one_100_nm_grain_W_per_m_K": {"a": 1.2, "b": 1.3, "c": 1.2}, "frequency_below_which_heat_is_carried_in_100_nm_grains_cm-1": {"50%": 54, "90%": 243}, "percent_of_heat_by_the_lowest_three_branches_in_100_nm_grains": 67, "lattice_thermal_diffusivity_mm2_per_s": 0.45, "isochoric_heat_capacity_MJ_per_m3_K": 2.89, "heat_carriers": {"median_free_path_nm": 7.7, "median_speed_km_per_s": 2.8, "median_lifetime_ps": 2.3, "percent_of_heat_capacity_that_carries_half_the_heat": 0.49}, "frequency_below_which_heat_is_carried_cm-1": {"50%": 52, "90%": 217}, "percent_of_heat_by_frequency_cm-1": {"0 to 100": 78, "100 to 200": 11, "200 to 300": 4, "300 to 400": 1, "400 to 500": 1, "500 to 600": 1, "over 600": 4}, "percent_of_heat_by_branch": {"1": 26, "2": 26, "3": 19, "4": 4, "5": 2, "6": 2, "7 to 78": 21}, "modes_that_carry_the_most_heat": [{"branch": 3, "at": "q = (0, 0, 1/5)", "equivalent_wavevectors": 2, "frequency_cm-1": 47, "speed_km_per_s": 5.9, "lifetime_ps": 4.1, "percent_of_heat": 3.4}, {"branch": 1, "at": "q = (0, 1/7, −1/5)", "equivalent_wavevectors": 2, "frequency_cm-1": 24, "speed_km_per_s": 2.7, "lifetime_ps": 17, "percent_of_heat": 3.0}, {"branch": 1, "at": "q = (0, 1/7, 0)", "equivalent_wavevectors": 2, "frequency_cm-1": 22, "speed_km_per_s": 2.9, "lifetime_ps": 15, "percent_of_heat": 2.9}, {"branch": 3, "at": "q = (0, 1/7, 0)", "equivalent_wavevectors": 2, "frequency_cm-1": 47, "speed_km_per_s": 5.8, "lifetime_ps": 3.8, "percent_of_heat": 2.9}, {"branch": 3, "at": "q = (1/7, 0, 0)", "equivalent_wavevectors": 2, "frequency_cm-1": 52, "speed_km_per_s": 5.4, "lifetime_ps": 2.9, "percent_of_heat": 2.5}, {"branch": 2, "at": "q = (1/7, 0, 0)", "equivalent_wavevectors": 2, "frequency_cm-1": 26, "speed_km_per_s": 2.9, "lifetime_ps": 10, "percent_of_heat": 2.5}, {"branch": 1, "at": "q = (1/7, 0, 0)", "equivalent_wavevectors": 2, "frequency_cm-1": 26, "speed_km_per_s": 2.8, "lifetime_ps": 10, "percent_of_heat": 2.3}, {"branch": 2, "at": "q = (0, 0, 1/5)", "equivalent_wavevectors": 2, "frequency_cm-1": 27, "speed_km_per_s": 3.5, "lifetime_ps": 7.5, "percent_of_heat": 2.1}], "heat_capacity_weighted_anharmonic_linewidth_percent_of_frequency": 6.3, "cubic_forces_at_classical_thermal_displacements_percent_of_harmonic": 19, "four_phonon_percent_of_heat_carrying_phonons_scattering": 19, "tunnelling_percent_of_conductivity": 45}, "ground_state": {"method": "r²SCAN+U", "program": "dft", "energy_above_hull_meV_per_atom": 18, "magnetic_order": "antiferromagnetic"}, "notes_on_the_results": {"notes": ["The direction of the lowest principal value lies 35° from a.", "The conductivity would be 16% higher without four-phonon scattering, and unchanged in the relaxation-time approximation.", "Our own correction for the longest sound waves, which phono3py's mesh samples poorly, gives 10% of the conductivity.", "The grains' walls are taken to scatter every phonon. The conductivity in grains includes 0.59 W/(m K) of tunnelling, which was calculated again with the walls' scattering added to the modes' widths. The values by axis within one grain include tunnelling.", "Tunnelling isn't calculated again for the mean values without four-phonon scattering and with one isotope of each element, but is held at 0.59 W/(m K).", "By the fitted force constants, the lowest optical mode at Γ is 65 cm⁻¹, with 51% of its kinetic energy on Sr, 28% on O and 11% on Ca; and the lowest mode of the waves that double the cell, at q = (1/2, 0, 0), is 40 cm⁻¹, with 40% of its kinetic energy on Sr and 36% on O. A mode can be low because its atoms are heavy, so these shares needn't show which atom is held most loosely.", "At 600 K its phonons are strongly damped. Heat then also shifts their frequencies, which is left out, and can change the value by a third or more.", "A separate calculation of its harmonic spectrum, by frozen waves, found no imaginary mode at its own wavevectors."]}, "run_times": {"this_property": ["Drawing of randomly displaced supercells: 10 s on 4 vCPUs (Intel Xeon).", "r²SCAN+U single point, 74 runs (spin-polarised): from 49 s (156 atoms, 2 k-points) to 6.8 min (260 atoms, 2 k-points) on 16 vCPUs, summing to 3.0 h.", "PBEsol+U single point, 3 runs (52 atoms, spin-polarised): from 14 s (18 k-points) to 47 s (64 k-points) on 16 vCPUs (AMD EPYC), summing to 76 s.", "PBEsol+U search for the lowest filling of the orbitals (52 atoms, 8 k-points, spin-polarised, light settings): 2.2 min on 16 vCPUs (AMD EPYC).", "PBEsol+U relaxation (52 atoms, 18 k-points, spin-polarised, 5 steps): 29 s on 16 vCPUs (AMD EPYC).", "PBEsol+U single point with band energies, 2 runs (52 atoms, 64 k-points, spin-polarised): 77 s (bands at 29 k-points) and 1.8 min (bands at 76 k-points) on 16 vCPUs (AMD EPYC).", "PBEsol+U DFPT permittivity and Born charges with their ground state (52 atoms, 36 k-points, spin-polarised): 47 min on 16 vCPUs (AMD EPYC).", "phono3py and FourPhonon, phonon Boltzmann transport with three-phonon scattering and randomly sampled four-phonon processes, after a fit of force constants to given forces (26 atoms, 245 three-phonon q-points): 25 min on 16 vCPUs (AMD EPYC).", "Together these used 70 vCPU-hours."]}}